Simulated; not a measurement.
{"material": "amorphous Si₀.₆Nb₀.₄O₂.₂ on GaN", "family": "amorphous insulators on GaN and silicon carbide", "design": {"channel": "GaN", "host": "Si", "guest": "Nb", "share": 0.4, "nitrogen": 0}, "what": "one periodic stack of amorphous Si₀.₆Nb₀.₄O₂.₂ and GaN(0001), with two interfaces", "formula": "Ga120Nb14H18N120O86Si21", "method": "Quenched from the melt with the learned potential PET-MAD, and partly relaxed in r²SCAN with the channel's inner planes held. The barriers use this stack's line-up, HSE06 edges for the channel, and dielectric-dependent PBE0 edges for the vibrating glass. The channel is two mirrored halves, whose backs are capped with hydrogen and face each other across a gap.", "check_against_measurements": {"summary": "Barriers for holes were compared with 18 photoemission values from three groups, mostly of simple oxides on GaN. A change of insulator within one group's values was 0.63 eV off, against 1.03 eV for predicting no change, but among the metal oxides alone it was hardly better than predicting no change. Barriers for electrons failed the same check (1.6 eV off, no better than no change), and oxynitrides, the interface's own dipole and the other properties are unchecked.", "properties": {"barrier for holes": {"bar": "missed, with an error in a change of 0.63 eV, where 0.5 was allowed and predicting no change gives 1.03", "least_change_taken_as_resolved": "0.65 eV"}}, "failed": {"barrier for electrons": "an error in a change of 1.63 eV, against a bar of 0.50 and 1.60 for predicting no change"}}, "known_limit": "Against 12 measured cases on GaN and SiC, ten of this method's conduction edges were within about 0.8 eV, as often high as low. MgO's was about 3 eV too low, and that of an oxide of Al and Ti 1.5 eV too high. So a change in the barrier for electrons between insulators was no better than predicting none.", "caveats": ["By our own rule, a cell is partly crystallised if its cations' strongest Bragg peak is over half a perfect crystal's. Glassy ones have 0.15 to 0.4 of it, and some lie between.", "The hybrid's gaps of these glasses can miss those of real films by about 2 eV either way. Silica's is 9.9 eV against a measured 8.9 (Afanas'ev and Stesmans, 2000), and MgO's barriers on GaN are 2.3 eV for holes and 0.1 for electrons, against a measured 1.2 and 2.8 (Supardan and colleagues, 2019)."], "against_photoemission": "This very pair wasn't compared. In the check's SiO₂ on GaN, the barrier for holes is within 0.1 eV of the median of 2 series of measurements (whose values span 1.2 eV). This design may miss by another amount.", "quench_ps": 13.8, "partly_crystallised": false, "strongest_bragg_peak_of_the_cations": 0.238, "barriers_ev": {"electrons": 1.212, "holes": 2.299}, "r2scan_gap_at_one_k_point_ev": 2.091, "largest_force_left_ev_angstrom": 0.105, "structure_from_learned_potential": {"lattice_angstrom": [[9.567, 5.524, 0.0], [-9.567, 5.524, 0.0], [0.0, 0.0, 46.912]], "sites_fractional": [["Ga", 0.0029, 0.5016, 0.5958], ["Ga", 0.1665, 0.8354, 0.5979], ["Ga", 0.9956, 0.9938, 0.5989], ["Ga", 0.1635, 0.3316, 0.5986], ["Ga", 0.3348, 0.6668, 0.5991], ["Ga", 0.3335, 0.1646, 0.596], ["Ga", 0.4968, 0.4925, 0.599], ["Ga", 0.6655, 0.8326, 0.5971], ["Ga", 0.497, 0.9965, 0.6001], ["Ga", 0.6651, 0.329, 0.5954], ["Ga", 0.8318, 0.6574, 0.5999], ["Ga", 0.8331, 0.1619, 0.5982], ["N", 0.1707, 0.6698, 0.5845], ["N", 0.334, 0.9996, 0.5833], ["N", 0.1645, 0.1638, 0.5857], ["N", 0.3319, 0.4983, 0.5855], ["N", 0.4976, 0.8317, 0.5846], ["N", 0.4974, 0.3302, 0.5824], ["N", 0.6653, 0.6618, 0.5863], ["N", 0.8338, 0.9989, 0.5831], ["N", 0.6659, 0.1595, 0.585], ["N", 0.8333, 0.4955, 0.5831], ["N", 0.9951, 0.827, 0.585], ["N", 0.9971, 0.3308, 0.584], ["Ga", 0.1682, 0.6679, 0.5428], ["Ga", 0.334, 0.9999, 0.5425], ["Ga", 0.166, 0.1661, 0.5433], ["Ga", 0.3334, 0.5, 0.5435], ["Ga", 0.4995, 0.8335, 0.5432], ["Ga", 0.4994, 0.3332, 0.5419], ["Ga", 0.6668, 0.6657, 0.5437], ["Ga", 0.8336, 0.0002, 0.5425], ["Ga", 0.6664, 0.1646, 0.5432], ["Ga", 0.8334, 0.5, 0.5422], ["Ga", 0.999, 0.8323, 0.5434], ["Ga", 0.9991, 0.3324, 0.5427], ["N", 0.0, 0.5, 0.5291], ["N", 0.1667, 0.8333, 0.5291], ["N", 0.0, 0.0, 0.5291], ["N", 0.1667, 0.3333, 0.5291], ["N", 0.3333, 0.6667, 0.5291], ["N", 0.3333, 0.1667, 0.5291], ["N", 0.5, 0.5, 0.5291], ["N", 0.6667, 0.8333, 0.5291], ["N", 0.5, 0.0, 0.5291], ["N", 0.6667, 0.3333, 0.5291], ["N", 0.8333, 0.6667, 0.5291], ["N", 0.8333, 0.1667, 0.5291], ["Ga", 0.0, 0.5, 0.4874], ["Ga", 0.1667, 0.8333, 0.4874], ["Ga", 0.0, 0.0, 0.4874], ["Ga", 0.1667, 0.3333, 0.4874], ["Ga", 0.3333, 0.6667, 0.4874], ["Ga", 0.3333, 0.1667, 0.4874], ["Ga", 0.5, 0.5, 0.4874], ["Ga", 0.6667, 0.8333, 0.4874], ["Ga", 0.5, 0.0, 0.4874], ["Ga", 0.6667, 0.3333, 0.4874], ["Ga", 0.8333, 0.6667, 0.4874], ["Ga", 0.8333, 0.1667, 0.4874], ["N", 0.1667, 0.6667, 0.4737], ["N", 0.3333, 1.0, 0.4737], ["N", 0.1667, 0.1667, 0.4737], ["N", 0.3333, 0.5, 0.4737], ["N", 0.5, 0.8333, 0.4737], ["N", 0.5, 0.3333, 0.4737], ["N", 0.6667, 0.6667, 0.4737], ["N", 0.8333, 1.0, 0.4737], ["N", 0.6667, 0.1667, 0.4737], ["N", 0.8333, 0.5, 0.4737], ["N", 0.0, 0.8333, 0.4737], ["N", 1.0, 0.3333, 0.4737], ["Ga", 0.1667, 0.6667, 0.432], ["Ga", 0.3333, 1.0, 0.432], ["Ga", 0.1667, 0.1667, 0.432], ["Ga", 0.3333, 0.5, 0.432], ["Ga", 0.5, 0.8333, 0.432], ["Ga", 0.5, 0.3333, 0.432], ["Ga", 0.6667, 0.6667, 0.432], ["Ga", 0.8333, 1.0, 0.432], ["Ga", 0.6667, 0.1667, 0.432], ["Ga", 0.8333, 0.5, 0.432], ["Ga", 0.0, 0.8333, 0.432], ["Ga", 1.0, 0.3333, 0.432], ["N", 0.0, 0.5, 0.4184], ["N", 0.1667, 0.8333, 0.4184], ["N", 0.0, 0.0, 0.4184], ["N", 0.1667, 0.3333, 0.4184], ["N", 0.3333, 0.6667, 0.4184], ["N", 0.3333, 0.1667, 0.4184], ["N", 0.5, 0.5, 0.4184], ["N", 0.6667, 0.8333, 0.4184], ["N", 0.5, 0.0, 0.4184], ["N", 0.6667, 0.3333, 0.4184], ["N", 0.8333, 0.6667, 0.4184], ["N", 0.8333, 0.1667, 0.4184], ["Ga", 0.0, 0.5, 0.3766], ["Ga", 0.1667, 0.8333, 0.3766], ["Ga", 0.0, 0.0, 0.3766], ["Ga", 0.1667, 0.3333, 0.3766], ["Ga", 0.3333, 0.6667, 0.3766], ["Ga", 0.3333, 0.1667, 0.3766], ["Ga", 0.5, 0.5, 0.3766], ["Ga", 0.6667, 0.8333, 0.3766], ["Ga", 0.5, 0.0, 0.3766], ["Ga", 0.6667, 0.3333, 0.3766], ["Ga", 0.8333, 0.6667, 0.3766], ["Ga", 0.8333, 0.1667, 0.3766], ["N", 0.1667, 0.6667, 0.363], ["N", 0.3333, 1.0, 0.363], ["N", 0.1667, 0.1667, 0.363], ["N", 0.3333, 0.5, 0.363], ["N", 0.5, 0.8333, 0.363], ["N", 0.5, 0.3333, 0.363], ["N", 0.6667, 0.6667, 0.363], ["N", 0.8333, 1.0, 0.363], ["N", 0.6667, 0.1667, 0.363], ["N", 0.8333, 0.5, 0.363], ["N", 0.0, 0.8333, 0.363], ["N", 1.0, 0.3333, 0.363], ["H", 0.3333, 1.0, 0.3413], ["H", 0.1667, 0.1667, 0.3413], ["H", 0.3333, 0.5, 0.3413], ["H", 0.5, 0.8333, 0.3413], ["H", 0.6667, 0.6667, 0.3413], ["H", 0.6667, 0.1667, 0.3413], ["H", 0.8333, 0.5, 0.3413], ["H", 0.0, 0.8333, 0.3413], ["H", 1.0, 0.3333, 0.3413], ["Ga", 0.9993, 0.4923, 0.9985], ["Ga", 0.1704, 0.8356, 0.0043], ["Ga", 0.0033, 0.0031, 0.0001], ["Ga", 0.1718, 0.3388, 0.0056], ["Ga", 0.3216, 0.6564, 0.0014], ["Ga", 0.3445, 0.1687, 0.9996], ["Ga", 0.5045, 0.5009, 0.9964], ["Ga", 0.6712, 0.8302, 0.9997], ["Ga", 0.5006, 1.0, 0.9999], ["Ga", 0.6736, 0.3463, 0.001], ["Ga", 0.8446, 0.6697, 0.9986], ["Ga", 0.8306, 0.1637, 0.9998], ["N", 0.1607, 0.6626, 0.0156], ["N", 0.3379, 0.0031, 0.015], ["N", 0.1738, 0.1696, 0.0121], ["N", 0.3411, 0.5008, 0.0146], ["N", 0.4987, 0.8266, 0.0116], ["N", 0.5006, 0.3376, 0.0143], ["N", 0.6714, 0.6629, 0.012], ["N", 0.8337, 0.9994, 0.0137], ["N", 0.6669, 0.1717, 0.0131], ["N", 0.8409, 0.5071, 0.0145], ["N", 0.0021, 0.8382, 0.0145], ["N", 0.0007, 0.3287, 0.0141], ["Ga", 0.1651, 0.6651, 0.0562], ["Ga", 0.3347, 0.0012, 0.0559], ["Ga", 0.168, 0.1658, 0.0553], ["Ga", 0.3364, 0.5012, 0.056], ["Ga", 0.5001, 0.8325, 0.0546], ["Ga", 0.5, 0.3346, 0.0552], ["Ga", 0.6672, 0.6649, 0.0542], ["Ga", 0.8333, 1.0, 0.0552], ["Ga", 0.6666, 0.1679, 0.0549], ["Ga", 0.8347, 0.5017, 0.0554], ["Ga", 0.999, 0.833, 0.0557], ["Ga", 0.9989, 0.3332, 0.0558], ["N", 0.0, 0.5, 0.069], ["N", 0.1667, 0.8333, 0.069], ["N", 0.0, 0.0, 0.069], ["N", 0.1667, 0.3333, 0.069], ["N", 0.3333, 0.6667, 0.069], ["N", 0.3333, 0.1667, 0.069], ["N", 0.5, 0.5, 0.069], ["N", 0.6667, 0.8333, 0.069], ["N", 0.5, 0.0, 0.069], ["N", 0.6667, 0.3333, 0.069], ["N", 0.8333, 0.6667, 0.069], ["N", 0.8333, 0.1667, 0.069], ["Ga", 0.0, 0.5, 0.1107], ["Ga", 0.1667, 0.8333, 0.1107], ["Ga", 0.0, 0.0, 0.1107], ["Ga", 0.1667, 0.3333, 0.1107], ["Ga", 0.3333, 0.6667, 0.1107], ["Ga", 0.3333, 0.1667, 0.1107], ["Ga", 0.5, 0.5, 0.1107], ["Ga", 0.6667, 0.8333, 0.1107], ["Ga", 0.5, 0.0, 0.1107], ["Ga", 0.6667, 0.3333, 0.1107], ["Ga", 0.8333, 0.6667, 0.1107], ["Ga", 0.8333, 0.1667, 0.1107], ["N", 0.1667, 0.6667, 0.1244], ["N", 0.3333, 1.0, 0.1244], ["N", 0.1667, 0.1667, 0.1244], ["N", 0.3333, 0.5, 0.1244], ["N", 0.5, 0.8333, 0.1244], ["N", 0.5, 0.3333, 0.1244], ["N", 0.6667, 0.6667, 0.1244], ["N", 0.8333, 1.0, 0.1244], ["N", 0.6667, 0.1667, 0.1244], ["N", 0.8333, 0.5, 0.1244], ["N", 0.0, 0.8333, 0.1244], ["N", 1.0, 0.3333, 0.1244], ["Ga", 0.1667, 0.6667, 0.1661], ["Ga", 0.3333, 1.0, 0.1661], ["Ga", 0.1667, 0.1667, 0.1661], ["Ga", 0.3333, 0.5, 0.1661], ["Ga", 0.5, 0.8333, 0.1661], ["Ga", 0.5, 0.3333, 0.1661], ["Ga", 0.6667, 0.6667, 0.1661], ["Ga", 0.8333, 1.0, 0.1661], ["Ga", 0.6667, 0.1667, 0.1661], ["Ga", 0.8333, 0.5, 0.1661], ["Ga", 0.0, 0.8333, 0.1661], ["Ga", 1.0, 0.3333, 0.1661], ["N", 0.0, 0.5, 0.1797], ["N", 0.1667, 0.8333, 0.1797], ["N", 0.0, 0.0, 0.1797], ["N", 0.1667, 0.3333, 0.1797], ["N", 0.3333, 0.6667, 0.1797], ["N", 0.3333, 0.1667, 0.1797], ["N", 0.5, 0.5, 0.1797], ["N", 0.6667, 0.8333, 0.1797], ["N", 0.5, 0.0, 0.1797], ["N", 0.6667, 0.3333, 0.1797], ["N", 0.8333, 0.6667, 0.1797], ["N", 0.8333, 0.1667, 0.1797], ["Ga", 0.0, 0.5, 0.2215], ["Ga", 0.1667, 0.8333, 0.2215], ["Ga", 0.0, 0.0, 0.2215], ["Ga", 0.1667, 0.3333, 0.2215], ["Ga", 0.3333, 0.6667, 0.2215], ["Ga", 0.3333, 0.1667, 0.2215], ["Ga", 0.5, 0.5, 0.2215], ["Ga", 0.6667, 0.8333, 0.2215], ["Ga", 0.5, 0.0, 0.2215], ["Ga", 0.6667, 0.3333, 0.2215], ["Ga", 0.8333, 0.6667, 0.2215], ["Ga", 0.8333, 0.1667, 0.2215], ["N", 0.1667, 0.6667, 0.2351], ["N", 0.3333, 1.0, 0.2351], ["N", 0.1667, 0.1667, 0.2351], ["N", 0.3333, 0.5, 0.2351], ["N", 0.5, 0.8333, 0.2351], ["N", 0.5, 0.3333, 0.2351], ["N", 0.6667, 0.6667, 0.2351], ["N", 0.8333, 1.0, 0.2351], ["N", 0.6667, 0.1667, 0.2351], ["N", 0.8333, 0.5, 0.2351], ["N", 0.0, 0.8333, 0.2351], ["N", 1.0, 0.3333, 0.2351], ["H", 0.3333, 1.0, 0.2568], ["H", 0.1667, 0.1667, 0.2568], ["H", 0.3333, 0.5, 0.2568], ["H", 0.5, 0.8333, 0.2568], ["H", 0.6667, 0.6667, 0.2568], ["H", 0.6667, 0.1667, 0.2568], ["H", 0.8333, 0.5, 0.2568], ["H", 0.0, 0.8333, 0.2568], ["H", 1.0, 0.3333, 0.2568], ["Si", 0.5058, 0.3181, 0.6476], ["O", 0.0666, 0.5167, 0.7429], ["O", 0.0875, 0.6247, 0.9309], ["O", 0.3172, 0.242, 0.832], ["Si", 0.8224, 0.9862, 0.6484], ["O", 0.874, 0.5829, 0.817], ["O", 0.1399, 0.2673, 0.8774], ["O", 0.4067, 0.188, 0.9617], ["O", 0.7262, 0.3738, 0.8464], ["O", 0.6087, 0.1066, 0.8686], ["O", 0.1989, 0.846, 0.8697], ["Nb", 0.9198, 0.6648, 0.7199], ["O", 0.869, 0.3507, 0.7938], ["O", 0.645, 0.4241, 0.9665], ["Si", 0.065, 0.7491, 0.9443], ["O", 0.8178, 0.1483, 0.9611], ["Nb", 0.9337, 0.4953, 0.8504], ["O", 0.1657, 0.4969, 0.6822], ["Si", 0.4683, 0.5576, 0.7273], ["O", 0.8176, 0.9692, 0.9123], ["O", 0.9742, 0.6351, 0.6835], ["O", 0.1596, 0.4852, 0.786], ["O", 0.6755, 0.9085, 0.8646], ["Nb", 0.0045, 0.5279, 0.7823], ["O", 0.593, 0.6334, 0.7498], ["Nb", 0.4476, 0.5242, 0.9171], ["O", 0.9603, 0.0448, 0.7281], ["O", 0.478, 0.6265, 0.6955], ["O", 0.1147, 0.8116, 0.7219], ["O", 0.7112, 0.7174, 0.8024], ["Si", 0.5741, 0.3716, 0.7128], ["O", 0.8037, 0.9592, 0.6822], ["Nb", 0.7613, 0.1427, 0.7828], ["O", 0.9247, 0.3226, 0.8584], ["O", 0.1901, 0.8296, 0.9662], ["Si", 0.1779, 0.4658, 0.7522], ["O", 0.8504, 0.3815, 0.6688], ["O", 0.2422, 0.9049, 0.8099], ["O", 0.4484, 0.8682, 0.8403], ["Si", 0.4289, 0.2421, 0.809], ["O", 0.5006, 0.7956, 0.7831], ["O", 0.7335, 0.5004, 0.7148], ["O", 0.8583, 0.2055, 0.7467], ["Si", 0.8311, 0.2807, 0.9442], ["O", 0.5832, 0.0967, 0.7713], ["O", 0.5457, 0.4095, 0.8053], ["Si", 0.6096, 0.9893, 0.8475], ["O", 0.3639, 0.7512, 0.9381], ["O", 0.6899, 0.6059, 0.8595], ["O", 0.6865, 0.8858, 0.7323], ["Si", 0.8212, 0.9164, 0.7137], ["O", 0.8329, 0.7482, 0.9054], ["Nb", 0.5433, 0.3093, 0.9369], ["O", 0.8901, 0.4109, 0.966], ["O", 0.3568, 0.9731, 0.9148], ["Si", 0.5884, 0.2291, 0.8554], ["O", 0.6342, 0.3138, 0.6332], ["Si", 0.3244, 0.9992, 0.6495], ["O", 0.5715, 0.7141, 0.9063], ["Nb", 0.9973, 0.3382, 0.6619], ["O", 0.6833, 0.2584, 0.9299], ["O", 0.8501, 0.7854, 0.7153], ["O", 0.724, 0.8155, 0.9622], ["O", 0.1802, 0.8823, 0.6356], ["Si", 0.2198, 0.6048, 0.9393], ["O", 0.2434, 0.5015, 0.9171], ["Si", 0.6608, 0.8821, 0.8986], ["O", 0.5007, 0.1672, 0.826], ["O", 0.3638, 0.9843, 0.7378], ["O", 0.0247, 0.5233, 0.6354], ["O", 0.5249, 0.3119, 0.6811], ["Si", 0.9796, 0.1988, 0.7286], ["O", 0.3328, 0.5586, 0.7403], ["Nb", 0.3222, 0.2715, 0.873], ["O", 0.7041, 0.0824, 0.8215], ["O", 0.9578, 0.9827, 0.6369], ["O", 0.9756, 0.2392, 0.6953], ["O", 0.5057, 0.0002, 0.9619], ["O", 0.9434, 0.314, 0.9181], ["O", 0.3057, 0.0018, 0.6838], ["O", 0.0986, 0.6146, 0.8214], ["Nb", 0.8707, 0.8725, 0.9379], ["O", 0.5611, 0.2485, 0.7331], ["Nb", 0.3366, 0.6505, 0.6774], ["O", 0.9129, 0.7094, 0.9588], ["Nb", 0.0662, 0.3772, 0.8876], ["O", 0.6759, 0.8725, 0.6347], ["O", 0.925, 0.6169, 0.7602], ["Si", 0.2181, 0.9432, 0.8975], ["O", 0.1111, 0.554, 0.8728], ["O", 0.4029, 0.4678, 0.8763], ["O", 0.88, 0.5641, 0.8823], ["O", 0.1254, 0.334, 0.6367], ["Nb", 0.2545, 0.8006, 0.835], ["Nb", 0.6999, 0.569, 0.8209], ["O", 0.2011, 0.5403, 0.971], ["O", 0.7993, 0.9971, 0.7822], ["Si", 0.9075, 0.5396, 0.6552], ["Si", 0.7569, 0.6009, 0.8905], ["O", 0.4562, 0.9872, 0.6384], ["O", 0.8497, 0.1487, 0.6397], ["O", 0.8322, 0.6066, 0.6374], ["O", 0.6298, 0.4977, 0.9119], ["O", 0.0141, 0.0046, 0.9606], ["O", 0.3792, 0.3207, 0.9179], ["O", 0.3587, 0.1621, 0.638], ["O", 0.4737, 0.4373, 0.6366], ["O", 0.085, 0.86, 0.9191], ["O", 0.5759, 0.9481, 0.9127], ["O", 0.4542, 0.407, 0.723], ["Si", 0.2731, 0.8962, 0.7105], ["Si", 0.4683, 0.1237, 0.7546], ["O", 0.3892, 0.1723, 0.7777], ["O", 0.2201, 0.0811, 0.887], ["O", 0.3238, 0.7884, 0.6984], ["O", 0.4655, 0.5253, 0.9573], ["Si", 0.4477, 0.9201, 0.9329], ["Nb", 0.651, 0.8052, 0.7708], ["O", 0.4987, 0.2656, 0.8774], ["O", 0.3536, 0.6729, 0.6389], ["O", 0.128, 0.3071, 0.7426]]}, "structure_after_r2scan": {"lattice_angstrom": [[9.567, 5.524, 0.0], [-9.567, 5.524, 0.0], [0.0, 0.0, 46.912]], "sites_fractional": [["Ga", 0.0031, 0.5031, 0.5956], ["Ga", 0.1673, 0.8373, 0.5978], ["Ga", 0.9967, 0.9955, 0.5987], ["Ga", 0.1642, 0.3335, 0.5987], ["Ga", 0.3353, 0.6684, 0.5988], ["Ga", 0.3345, 0.1666, 0.5958], ["Ga", 0.4978, 0.4947, 0.5989], ["Ga", 0.6667, 0.8348, 0.5975], ["Ga", 0.4975, 0.998, 0.6001], ["Ga", 0.6657, 0.3305, 0.5952], ["Ga", 0.8322, 0.6589, 0.5997], ["Ga", 0.8341, 0.1641, 0.5981], ["N", 0.1709, 0.6713, 0.5846], ["N", 0.3349, 0.0014, 0.5832], ["N", 0.1654, 0.1659, 0.5857], ["N", 0.3326, 0.4999, 0.5854], ["N", 0.4988, 0.8336, 0.5847], ["N", 0.4982, 0.332, 0.5824], ["N", 0.6662, 0.664, 0.5863], ["N", 0.8346, 0.0009, 0.5831], ["N", 0.6663, 0.161, 0.5851], ["N", 0.8339, 0.497, 0.583], ["N", 0.9959, 0.8286, 0.585], ["N", 0.9979, 0.3325, 0.5841], ["Ga", 0.1682, 0.6682, 0.5428], ["Ga", 0.3341, 0.0002, 0.5425], ["Ga", 0.166, 0.1664, 0.5433], ["Ga", 0.3335, 0.5002, 0.5434], ["Ga", 0.4997, 0.8339, 0.5432], ["Ga", 0.4995, 0.3334, 0.5418], ["Ga", 0.667, 0.6662, 0.5438], ["Ga", 0.8337, 0.0004, 0.5425], ["Ga", 0.6664, 0.1647, 0.5432], ["Ga", 0.8335, 0.5002, 0.5422], ["Ga", 0.999, 0.8325, 0.5433], ["Ga", 0.9992, 0.3326, 0.5426], ["N", 0.0, 0.5, 0.5291], ["N", 0.1667, 0.8333, 0.5291], ["N", 0.0, 0.0, 0.5291], ["N", 0.1667, 0.3333, 0.5291], ["N", 0.3333, 0.6667, 0.5291], ["N", 0.3333, 0.1667, 0.5291], ["N", 0.5, 0.5, 0.5291], ["N", 0.6667, 0.8333, 0.5291], ["N", 0.5, 0.0, 0.5291], ["N", 0.6667, 0.3333, 0.5291], ["N", 0.8333, 0.6667, 0.5291], ["N", 0.8333, 0.1667, 0.5291], ["Ga", 0.0, 0.5, 0.4874], ["Ga", 0.1667, 0.8333, 0.4874], ["Ga", 0.0, 0.0, 0.4874], ["Ga", 0.1667, 0.3333, 0.4874], ["Ga", 0.3333, 0.6667, 0.4874], ["Ga", 0.3333, 0.1667, 0.4874], ["Ga", 0.5, 0.5, 0.4874], ["Ga", 0.6667, 0.8333, 0.4874], ["Ga", 0.5, 0.0, 0.4874], ["Ga", 0.6667, 0.3333, 0.4874], ["Ga", 0.8333, 0.6667, 0.4874], ["Ga", 0.8333, 0.1667, 0.4874], ["N", 0.1667, 0.6667, 0.4737], ["N", 0.3333, 1.0, 0.4737], ["N", 0.1667, 0.1667, 0.4737], ["N", 0.3333, 0.5, 0.4737], ["N", 0.5, 0.8333, 0.4737], ["N", 0.5, 0.3333, 0.4737], ["N", 0.6667, 0.6667, 0.4737], ["N", 0.8333, 1.0, 0.4737], ["N", 0.6667, 0.1667, 0.4737], ["N", 0.8333, 0.5, 0.4737], ["N", 0.0, 0.8333, 0.4737], ["N", 1.0, 0.3333, 0.4737], ["Ga", 0.1667, 0.6667, 0.432], ["Ga", 0.3333, 1.0, 0.432], ["Ga", 0.1667, 0.1667, 0.432], ["Ga", 0.3333, 0.5, 0.432], ["Ga", 0.5, 0.8333, 0.432], ["Ga", 0.5, 0.3333, 0.432], ["Ga", 0.6667, 0.6667, 0.432], ["Ga", 0.8333, 1.0, 0.432], ["Ga", 0.6667, 0.1667, 0.432], ["Ga", 0.8333, 0.5, 0.432], ["Ga", 0.0, 0.8333, 0.432], ["Ga", 1.0, 0.3333, 0.432], ["N", 0.0, 0.5, 0.4184], ["N", 0.1667, 0.8333, 0.4184], ["N", 0.0, 0.0, 0.4184], ["N", 0.1667, 0.3333, 0.4184], ["N", 0.3333, 0.6667, 0.4184], ["N", 0.3333, 0.1667, 0.4184], ["N", 0.5, 0.5, 0.4184], ["N", 0.6667, 0.8333, 0.4184], ["N", 0.5, 0.0, 0.4184], ["N", 0.6667, 0.3333, 0.4184], ["N", 0.8333, 0.6667, 0.4184], ["N", 0.8333, 0.1667, 0.4184], ["Ga", 0.0, 0.5, 0.3766], ["Ga", 0.1667, 0.8333, 0.3766], ["Ga", 0.0, 0.0, 0.3766], ["Ga", 0.1667, 0.3333, 0.3766], ["Ga", 0.3333, 0.6667, 0.3766], ["Ga", 0.3333, 0.1667, 0.3766], ["Ga", 0.5, 0.5, 0.3766], ["Ga", 0.6667, 0.8333, 0.3766], ["Ga", 0.5, 0.0, 0.3766], ["Ga", 0.6667, 0.3333, 0.3766], ["Ga", 0.8333, 0.6667, 0.3766], ["Ga", 0.8333, 0.1667, 0.3766], ["N", 0.1667, 0.6667, 0.363], ["N", 0.3333, 1.0, 0.363], ["N", 0.1667, 0.1667, 0.363], ["N", 0.3333, 0.5, 0.363], ["N", 0.5, 0.8333, 0.363], ["N", 0.5, 0.3333, 0.363], ["N", 0.6667, 0.6667, 0.363], ["N", 0.8333, 1.0, 0.363], ["N", 0.6667, 0.1667, 0.363], ["N", 0.8333, 0.5, 0.363], ["N", 0.0, 0.8333, 0.363], ["N", 1.0, 0.3333, 0.363], ["H", 0.3333, 1.0, 0.3413], ["H", 0.1667, 0.1667, 0.3413], ["H", 0.3333, 0.5, 0.3413], ["H", 0.5, 0.8333, 0.3413], ["H", 0.6667, 0.6667, 0.3413], ["H", 0.6667, 0.1667, 0.3413], ["H", 0.8333, 0.5, 0.3413], ["H", 0.0, 0.8333, 0.3413], ["H", 1.0, 0.3333, 0.3413], ["Ga", 0.9981, 0.4925, 0.9985], ["Ga", 0.1692, 0.8362, 0.0039], ["Ga", 0.0018, 0.0032, 1.0], ["Ga", 0.171, 0.3392, 0.005], ["Ga", 0.3203, 0.6563, 0.0013], ["Ga", 0.3437, 0.1696, 0.9997], ["Ga", 0.5042, 0.501, 0.9962], ["Ga", 0.6694, 0.8307, 0.9998], ["Ga", 0.4998, 0.0008, 0.9998], ["Ga", 0.6738, 0.348, 0.0008], ["Ga", 0.8428, 0.6704, 0.9984], ["Ga", 0.8292, 0.164, 0.9997], ["N", 0.1603, 0.6637, 0.0154], ["N", 0.337, 0.0034, 0.0148], ["N", 0.1725, 0.1699, 0.012], ["N", 0.3404, 0.5014, 0.0144], ["N", 0.4974, 0.8274, 0.0116], ["N", 0.5002, 0.3382, 0.0144], ["N", 0.6705, 0.6636, 0.0121], ["N", 0.8328, 0.9999, 0.0137], ["N", 0.6659, 0.1724, 0.0131], ["N", 0.8407, 0.5086, 0.0146], ["N", 0.0011, 0.8386, 0.0144], ["N", 1.0, 0.329, 0.0139], ["Ga", 0.1649, 0.6655, 0.0561], ["Ga", 0.3345, 0.0012, 0.0558], ["Ga", 0.1678, 0.166, 0.0552], ["Ga", 0.3363, 0.5011, 0.0559], ["Ga", 0.4998, 0.8326, 0.0546], ["Ga", 0.5, 0.3346, 0.0552], ["Ga", 0.6671, 0.6649, 0.0542], ["Ga", 0.8332, 0.0, 0.0552], ["Ga", 0.6663, 0.168, 0.0548], ["Ga", 0.8346, 0.5019, 0.0554], ["Ga", 0.9988, 0.8331, 0.0555], ["Ga", 0.9987, 0.3331, 0.0557], ["N", 0.0, 0.5, 0.069], ["N", 0.1667, 0.8333, 0.069], ["N", 0.0, 0.0, 0.069], ["N", 0.1667, 0.3333, 0.069], ["N", 0.3333, 0.6667, 0.069], ["N", 0.3333, 0.1667, 0.069], ["N", 0.5, 0.5, 0.069], ["N", 0.6667, 0.8333, 0.069], ["N", 0.5, 0.0, 0.069], ["N", 0.6667, 0.3333, 0.069], ["N", 0.8333, 0.6667, 0.069], ["N", 0.8333, 0.1667, 0.069], ["Ga", 0.0, 0.5, 0.1107], ["Ga", 0.1667, 0.8333, 0.1107], ["Ga", 0.0, 0.0, 0.1107], ["Ga", 0.1667, 0.3333, 0.1107], ["Ga", 0.3333, 0.6667, 0.1107], ["Ga", 0.3333, 0.1667, 0.1107], ["Ga", 0.5, 0.5, 0.1107], ["Ga", 0.6667, 0.8333, 0.1107], ["Ga", 0.5, 0.0, 0.1107], ["Ga", 0.6667, 0.3333, 0.1107], ["Ga", 0.8333, 0.6667, 0.1107], ["Ga", 0.8333, 0.1667, 0.1107], ["N", 0.1667, 0.6667, 0.1244], ["N", 0.3333, 1.0, 0.1244], ["N", 0.1667, 0.1667, 0.1244], ["N", 0.3333, 0.5, 0.1244], ["N", 0.5, 0.8333, 0.1244], ["N", 0.5, 0.3333, 0.1244], ["N", 0.6667, 0.6667, 0.1244], ["N", 0.8333, 1.0, 0.1244], ["N", 0.6667, 0.1667, 0.1244], ["N", 0.8333, 0.5, 0.1244], ["N", 0.0, 0.8333, 0.1244], ["N", 1.0, 0.3333, 0.1244], ["Ga", 0.1667, 0.6667, 0.1661], ["Ga", 0.3333, 1.0, 0.1661], ["Ga", 0.1667, 0.1667, 0.1661], ["Ga", 0.3333, 0.5, 0.1661], ["Ga", 0.5, 0.8333, 0.1661], ["Ga", 0.5, 0.3333, 0.1661], ["Ga", 0.6667, 0.6667, 0.1661], ["Ga", 0.8333, 1.0, 0.1661], ["Ga", 0.6667, 0.1667, 0.1661], ["Ga", 0.8333, 0.5, 0.1661], ["Ga", 0.0, 0.8333, 0.1661], ["Ga", 1.0, 0.3333, 0.1661], ["N", 0.0, 0.5, 0.1797], ["N", 0.1667, 0.8333, 0.1797], ["N", 0.0, 0.0, 0.1797], ["N", 0.1667, 0.3333, 0.1797], ["N", 0.3333, 0.6667, 0.1797], ["N", 0.3333, 0.1667, 0.1797], ["N", 0.5, 0.5, 0.1797], ["N", 0.6667, 0.8333, 0.1797], ["N", 0.5, 0.0, 0.1797], ["N", 0.6667, 0.3333, 0.1797], ["N", 0.8333, 0.6667, 0.1797], ["N", 0.8333, 0.1667, 0.1797], ["Ga", 0.0, 0.5, 0.2215], ["Ga", 0.1667, 0.8333, 0.2215], ["Ga", 0.0, 0.0, 0.2215], ["Ga", 0.1667, 0.3333, 0.2215], ["Ga", 0.3333, 0.6667, 0.2215], ["Ga", 0.3333, 0.1667, 0.2215], ["Ga", 0.5, 0.5, 0.2215], ["Ga", 0.6667, 0.8333, 0.2215], ["Ga", 0.5, 0.0, 0.2215], ["Ga", 0.6667, 0.3333, 0.2215], ["Ga", 0.8333, 0.6667, 0.2215], ["Ga", 0.8333, 0.1667, 0.2215], ["N", 0.1667, 0.6667, 0.2351], ["N", 0.3333, 1.0, 0.2351], ["N", 0.1667, 0.1667, 0.2351], ["N", 0.3333, 0.5, 0.2351], ["N", 0.5, 0.8333, 0.2351], ["N", 0.5, 0.3333, 0.2351], ["N", 0.6667, 0.6667, 0.2351], ["N", 0.8333, 1.0, 0.2351], ["N", 0.6667, 0.1667, 0.2351], ["N", 0.8333, 0.5, 0.2351], ["N", 0.0, 0.8333, 0.2351], ["N", 1.0, 0.3333, 0.2351], ["H", 0.3333, 1.0, 0.2568], ["H", 0.1667, 0.1667, 0.2568], ["H", 0.3333, 0.5, 0.2568], ["H", 0.5, 0.8333, 0.2568], ["H", 0.6667, 0.6667, 0.2568], ["H", 0.6667, 0.1667, 0.2568], ["H", 0.8333, 0.5, 0.2568], ["H", 0.0, 0.8333, 0.2568], ["H", 1.0, 0.3333, 0.2568], ["Si", 0.5089, 0.3225, 0.6475], ["O", 0.0505, 0.5177, 0.7415], ["O", 0.0787, 0.6234, 0.9314], ["O", 0.3133, 0.248, 0.832], ["Si", 0.8271, 0.9932, 0.6484], ["O", 0.8743, 0.5895, 0.8165], ["O", 0.1343, 0.2715, 0.877], ["O", 0.4023, 0.193, 0.9617], ["O", 0.723, 0.3806, 0.8452], ["O", 0.6082, 0.1158, 0.8683], ["O", 0.1972, 0.8538, 0.8685], ["Nb", 0.9218, 0.6724, 0.7195], ["O", 0.8775, 0.3609, 0.7928], ["O", 0.6433, 0.4298, 0.9669], ["Si", 0.0575, 0.7502, 0.9439], ["O", 0.8098, 0.1468, 0.9612], ["Nb", 0.9311, 0.5009, 0.8504], ["O", 0.1671, 0.5064, 0.6817], ["Si", 0.4653, 0.5681, 0.725], ["O", 0.8092, 0.9722, 0.9127], ["O", 0.975, 0.6414, 0.6832], ["O", 0.1752, 0.5279, 0.7833], ["O", 0.6724, 0.9153, 0.8645], ["Nb", 0.0031, 0.5427, 0.782], ["O", 0.5813, 0.6394, 0.7492], ["Nb", 0.4406, 0.5275, 0.9166], ["O", 0.9638, 0.056, 0.7291], ["O", 0.4864, 0.6418, 0.6934], ["O", 0.1169, 0.8181, 0.7219], ["O", 0.7073, 0.7197, 0.8014], ["Si", 0.5734, 0.3816, 0.7123], ["O", 0.8137, 0.9719, 0.6823], ["Nb", 0.7607, 0.1517, 0.7824], ["O", 0.9202, 0.3263, 0.858], ["O", 0.1824, 0.8328, 0.9657], ["Si", 0.1743, 0.4833, 0.7502], ["O", 0.8525, 0.3861, 0.6697], ["O", 0.2381, 0.9022, 0.8079], ["O", 0.4486, 0.8785, 0.8395], ["Si", 0.425, 0.2483, 0.8088], ["O", 0.5001, 0.8094, 0.7814], ["O", 0.7329, 0.5106, 0.7146], ["O", 0.8516, 0.2102, 0.7457], ["Si", 0.8225, 0.2797, 0.9444], ["O", 0.5824, 0.1095, 0.7716], ["O", 0.5431, 0.415, 0.805], ["Si", 0.6095, 0.9986, 0.8472], ["O", 0.3557, 0.7529, 0.9378], ["O", 0.6846, 0.6114, 0.8589], ["O", 0.69, 0.8937, 0.7317], ["Si", 0.8274, 0.9275, 0.7138], ["O", 0.8262, 0.7527, 0.905], ["Nb", 0.5394, 0.3162, 0.9373], ["O", 0.8832, 0.4088, 0.9666], ["O", 0.3501, 0.9762, 0.9146], ["Si", 0.5859, 0.2363, 0.8547], ["O", 0.6382, 0.3196, 0.6331], ["Si", 0.3261, 0.0045, 0.6494], ["O", 0.5648, 0.7178, 0.906], ["Nb", 0.0009, 0.3449, 0.662], ["O", 0.6751, 0.2596, 0.9304], ["O", 0.8555, 0.7959, 0.7153], ["O", 0.7134, 0.8143, 0.962], ["O", 0.1828, 0.8863, 0.6354], ["Si", 0.2126, 0.6056, 0.9392], ["O", 0.2357, 0.5028, 0.917], ["Si", 0.6538, 0.8858, 0.8984], ["O", 0.4959, 0.172, 0.8257], ["O", 0.3662, 0.995, 0.7373], ["O", 0.0216, 0.5226, 0.6352], ["O", 0.5287, 0.3165, 0.681], ["Si", 0.9805, 0.2093, 0.7293], ["O", 0.3237, 0.5679, 0.735], ["Nb", 0.3168, 0.2742, 0.8728], ["O", 0.7053, 0.0917, 0.8214], ["O", 0.9619, 0.9889, 0.6367], ["O", 0.9854, 0.2505, 0.6959], ["O", 0.4979, 0.0012, 0.9618], ["O", 0.9332, 0.3131, 0.9181], ["O", 0.3044, 0.0099, 0.6835], ["O", 0.0965, 0.6175, 0.823], ["Nb", 0.8611, 0.8736, 0.9379], ["O", 0.5583, 0.2624, 0.7341], ["Nb", 0.3385, 0.6606, 0.677], ["O", 0.9056, 0.7099, 0.9583], ["Nb", 0.0571, 0.3773, 0.8877], ["O", 0.6808, 0.877, 0.635], ["O", 0.9229, 0.6306, 0.7606], ["Si", 0.2122, 0.9456, 0.897], ["O", 0.1029, 0.5564, 0.8741], ["O", 0.3955, 0.472, 0.8765], ["O", 0.8728, 0.5667, 0.8822], ["O", 0.1279, 0.3393, 0.6367], ["Nb", 0.254, 0.806, 0.8343], ["Nb", 0.6983, 0.574, 0.8204], ["O", 0.1966, 0.5411, 0.9709], ["O", 0.7973, 0.0057, 0.7817], ["Si", 0.9069, 0.5421, 0.6554], ["Si", 0.7507, 0.6053, 0.8899], ["O", 0.4581, 0.9925, 0.6385], ["O", 0.852, 0.1543, 0.6396], ["O", 0.8332, 0.6095, 0.6372], ["O", 0.6247, 0.5015, 0.9115], ["O", 0.0062, 0.0033, 0.9604], ["O", 0.3746, 0.3237, 0.9174], ["O", 0.3617, 0.1671, 0.6377], ["O", 0.4774, 0.4419, 0.6365], ["O", 0.0783, 0.8571, 0.9179], ["O", 0.5665, 0.9501, 0.9119], ["O", 0.4515, 0.4176, 0.7207], ["Si", 0.2751, 0.9054, 0.7102], ["Si", 0.4666, 0.1337, 0.7547], ["O", 0.3822, 0.1771, 0.7777], ["O", 0.2141, 0.0847, 0.8871], ["O", 0.3271, 0.7997, 0.698], ["O", 0.4606, 0.5219, 0.957], ["Si", 0.44, 0.9223, 0.9326], ["Nb", 0.6491, 0.813, 0.7702], ["O", 0.4944, 0.2724, 0.8763], ["O", 0.3528, 0.6788, 0.6386], ["O", 0.123, 0.3191, 0.7455]]}, "definitions": "The barrier for holes is the channel's valence edge less the insulator's, and that for electrons is the insulator's conduction edge less the channel's. By our own rule, the glass's valence edge passes over one filled level for every 20 anions, which in oxides usually puts it 0.2 to 0.7 eV under the highest, and with nitrogen can put it further. Its conduction edge passes over up to as many empty levels that are spread over fewer than ten atoms.", "run_times": ["r²SCAN and HSE06 on the channel's crystal (4 atoms): 11 s on 16 vCPUs (Intel Xeon).", "melt, quench and vibrations of the glass with PET-MAD, 6 runs (112 atoms): 2,250 to 2,415 s each on 4 vCPUs (AMD EPYC).", "r²SCAN relaxation of the glass in the DFT code, 6 runs (112 atoms): 151 to 645 s each on 16 vCPUs (AMD EPYC, Intel Xeon).", "levels of the glass in the DFT code, once with HSE06 and twice with dielectric-dependent PBE0, 6 runs (112 atoms): 336 to 1,456 s each on 16 vCPUs (AMD EPYC, Intel Xeon).", "melt and quench of the insulator on the channel with PET-MAD, 10 runs (289 atoms): 721 to 1,954 s each on 16 vCPUs (AMD EPYC, Intel Xeon).", "r²SCAN relaxation of the stack in the DFT code, 10 runs (379 atoms): 291 to 763 s each on 16 vCPUs (AMD EPYC, Intel Xeon)."]}